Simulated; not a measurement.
{"formula": "CaAgW2O8", "space_group": "P-1", "property": "electric field gradients and quadrupole couplings", "method": {"name": "r²SCAN", "program": "dft", "known_error": "In our tests on 74 crystals, none a known magnet or with a U, 83 quadrupole couplings lay typically 10% from the measured ones, but small ones can be far off, and in four salts with nearly degenerate d orbitals Fe's Mössbauer splittings were mostly 1.6 to 3 times too large."}, "notes": ["The gradients are for atoms at rest. Vzz is the tensor's principal value of largest size. A coupling is the size of eQVzz/h, for the isotope's tabulated quadrupole moment Q (Stone, IAEA, INDC(NDS)-0833, 2021). A site's number counts its element's sites in the structure's order.", "Spin–orbit coupling is left out, which can move the gradients at and beside W. In our tests it moved some heavy elements' by next to nothing, and Bi's in Bi₂Se₃ by over half.", "We haven't compared a gradient at W with measurement, so the known error doesn't cover it.", "The gradients are those of the magnetic state, whose order, uneven filling of the orbitals or slight distortion can give a site a gradient or an asymmetry that the structure's symmetry forbids. Where it makes a site's atoms differ, the largest is given. An NQR line leaves out the hyperfine field of that order, which would split it.", "The remaining notes are on the crystal's structure and ground state.", "r²SCAN can choose the wrong magnetic order, or give one to a crystal that really has none."], "caution": "Some of these results are doubtful; see the notes after them.", "structure": {"cell": {"a": 4.986, "b": 5.954, "c": 6.209, "alpha": 66.36, "beta": 69.02, "gamma": 88.78}, "sites": [["Ag", "1a", 0, 0, 0], ["Ca", "1e", 0.5, 0.5, 0], ["W", "2i", 0.2513, 0.8191, 0.4911], ["O", "2i", 0.1355, 0.1863, 0.3121], ["O", "2i", 0.235, 0.7578, 0.234], ["O", "2i", 0.2951, 0.536, 0.7071], ["O", "2i", 0.356, -0.0016, 0.6944]], "relaxed_in": "r²SCAN", "starting_structure": "a calculated one from the Alexandria database"}, "values": {"sites": {"Ag": {"Vzz_1e21_V_per_m2": 3.54, "asymmetry": 0.45}, "Ca": {"Vzz_1e21_V_per_m2": 4.93, "asymmetry": 0.23, "isotope": "43Ca", "quadrupole_coupling_size_MHz": 4.87, "highest_NQR_line_MHz": 1.04}, "W": {"Vzz_1e21_V_per_m2": -18.5, "asymmetry": 0.97}, "O1": {"Vzz_1e21_V_per_m2": 2.96, "asymmetry": 0.1, "Vzz_axis": "at 20° to its shortest bond (to W)", "isotope": "17O", "quadrupole_coupling_size_MHz": 1.83, "highest_NQR_line_MHz": 0.549}, "O2": {"Vzz_1e21_V_per_m2": 3.93, "asymmetry": 0.1, "Vzz_axis": "at 61° to its shortest bond (to W)", "isotope": "17O", "quadrupole_coupling_size_MHz": 2.43, "highest_NQR_line_MHz": 0.728}, "O3": {"Vzz_1e21_V_per_m2": -1.65, "asymmetry": 0.95, "Vzz_axis": "at 19° to its shortest bond (to W)", "isotope": "17O", "quadrupole_coupling_size_MHz": 1.02, "highest_NQR_line_MHz": 0.272}, "O4": {"Vzz_1e21_V_per_m2": -6.9, "asymmetry": 0.89, "Vzz_axis": "at 81° to its shortest bond (to W)", "isotope": "17O", "quadrupole_coupling_size_MHz": 4.27, "highest_NQR_line_MHz": 1.15}}}, "ground_state": {"method": "r²SCAN", "program": "dft", "energy_above_hull_meV_per_atom": 32, "magnetic_order": "antiferromagnetic"}, "notes_on_the_results": {"notes": ["By Löwdin's projections, O1's p orbital along the axis of Vzz holds 1.59 electrons, and the two across it 1.69 each on average; O2's p orbital along the axis of Vzz holds 1.57 electrons, and the two across it 1.65 each on average; O4's p orbital along the axis of Vzz holds 1.77 electrons, and the two across it 1.60 each on average. These counts move charge from anions to cations, so they compare only between sites with like neighbours, and to about 0.03 electron. In our tests an imbalance of under 0.2 electron followed the gradient poorly.", "Where the asymmetry is near 1, Vzz's sign and axis say little.", "The remaining notes are on the crystal's structure and ground state.", "Without a U, the gap in r²SCAN of a compound with moments on an open d shell can be several times too narrow."]}, "run_times": {"this_property": ["r²SCAN single point with electric field gradients (24 atoms, 320 k-points, spin-polarised): 73 s on 16 vCPUs (AMD EPYC).", "r²SCAN single point (24 atoms, 320 k-points, spin-polarised): 2.0 min on 16 vCPUs (AMD EPYC).", "Together these used 52 vCPU-minutes."]}}